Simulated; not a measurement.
{"material": "amorphous W₅₁B₃₆Zr₁₃", "nominal_atomic_percent": {"B": 36.0, "W": 51.0, "Zr": 13.0}, "how_its_cells_were_made": "The learned potential PET-MAD-S 1.6 cooled 6 melts of about 100 atoms (starting temperature 4500 K) at 120 K/ps, with its pressure corrected to DFT's, to 45% of their starting temperature, and then to 300 K in a few ps. VASP, in r²SCAN at one k-point, without spin, then relaxed each glass's atoms and volume at 0 K. So fast a quench leaves more disorder than a real glass has, and the composition may really crystallise or unmix.", "cell": "Number 1 of 6. One cell's values scatter about the glass's.", "atoms_in_the_cell": {"B": 36, "W": 51, "Zr": 13}, "structure": {"method": "A learned potential's quench, relaxed in r²SCAN by VASP.", "cubic_cell_side_angstrom": 11.018, "positions_angstrom": {"B": [[2.7, 6.23, 8.82], [8.55, 0.55, 10.51], [6.73, 4.74, 4.44], [10.16, 3.36, 6.65], [2.99, 10.12, 2.55], [8.75, 2.13, 3.03], [8.86, 3.91, 2.48], [7.22, 6.84, 8.18], [3.27, 2.23, 4.12], [9.89, 4.25, 9.96], [10.82, 8.86, 8.66], [2.63, 0.76, 9.29], [10.02, 0.77, 7.14], [0.73, 8.58, 10.2], [5.61, 0.55, 0.11], [5.97, 10.28, 3.08], [7.07, 4.27, 6.15], [5.27, 3.27, 9.96], [10.54, 10.37, 4.53], [0.38, 7.75, 7.35], [2.52, 9.64, 5.39], [0.34, 7.16, 4.27], [3.28, 5.2, 0.95], [2.66, 8.32, 1.95], [5.98, 2.42, 0.41], [1.53, 10.97, 2.56], [2.79, 3.52, 0.75], [2.94, 2.31, 5.93], [5.7, 5.1, 3.05], [6.01, 8.34, 2.74], [3.35, 3.95, 4.83], [7.8, 7.93, 9.43], [1.34, 6.36, 7.66], [10.26, 0.62, 10.56], [5.69, 7.07, 7.22], [3.86, 6.73, 7.38]], "W": [[8.63, 10.4, 5.82], [2.84, 4.62, 6.97], [9.2, 7.96, 7.33], [2.2, 8.38, 8.52], [3.32, 4.44, 9.88], [9.18, 2.5, 0.61], [2.87, 0.04, 7.09], [4.29, 8.86, 6.66], [6.82, 3.3, 2.44], [0.53, 4.28, 8.31], [8.93, 10.49, 8.52], [0.29, 7.62, 1.57], [6.52, 9.01, 4.9], [1.54, 0.73, 4.61], [8.81, 5.34, 0.87], [10.06, 1.53, 5.04], [2.07, 7.42, 5.78], [4.33, 0.06, 4.63], [6.93, 9.88, 10.3], [2.11, 1.96, 2.18], [0.38, 9.83, 6.49], [7.58, 3.86, 10.0], [10.01, 5.72, 3.27], [4.61, 10.49, 9.19], [5.75, 4.96, 0.51], [7.95, 9.25, 2.42], [3.97, 8.55, 3.85], [7.36, 0.62, 1.39], [3.85, 1.74, 10.85], [5.89, 0.35, 6.84], [3.93, 3.9, 2.73], [9.5, 8.31, 4.41], [7.53, 6.49, 5.93], [6.6, 1.53, 9.33], [0.6, 10.93, 8.9], [4.61, 6.76, 1.97], [8.74, 4.8, 7.75], [2.44, 7.17, 0.06], [3.91, 2.33, 8.21], [7.24, 0.84, 4.16], [10.83, 3.07, 2.62], [7.92, 2.21, 6.91], [9.62, 2.2, 8.87], [6.74, 9.04, 7.65], [4.94, 1.29, 2.38], [7.39, 6.52, 3.22], [1.21, 9.14, 3.64], [7.03, 7.37, 0.68], [10.65, 5.93, 6.14], [1.0, 1.96, 7.19], [8.75, 3.89, 4.77]], "Zr": [[0.73, 4.87, 0.64], [1.03, 2.32, 10.43], [10.52, 6.6, 9.48], [4.78, 9.52, 1.03], [5.72, 4.76, 8.06], [4.99, 7.43, 9.56], [9.58, 9.21, 10.91], [4.71, 6.03, 5.14], [5.4, 2.79, 5.28], [1.88, 10.32, 0.38], [10.2, 0.18, 2.31], [1.0, 3.71, 4.94], [2.1, 6.11, 3.11]]}}, "density": {"method": "The volume that VASP's r²SCAN gave after the learned potential's quench.", "known_error": "Against 31 measured amorphous metals it was 3% high on average, and its root-mean-square error in a change was 9%.", "g_per_cm3": 13.6}, "resistivity": {"method": "Calculated by the Kubo–Greenwood formula, in r²SCAN without spin, by our plane-wave PAW DFT code, at 500 eV on a shifted 3×3×3 mesh. The formula's delta function is broadened to a half-width of 0.1 eV at 1/e of its height. The conductivity is averaged over the axes. The structure is VASP's relaxed one, with no thermal motion, so the temperature enters only by the Fermi function. Spin–orbit coupling, localisation beyond the cell, and a real sample's impurities, voids and surfaces are left out.", "known_error": "It narrowly missed our bar on 93 measured amorphous metals with under 40% of Mn, Fe and Co. It was about 10% low on average, and the root-mean-square error of the logarithm was 26% (32% among films), against 53% for one constant. By a split made afterwards, the 71 that are based on transition metals give 21% against 28%, with 83% of clearly different pairs in the right order, where our bar is 85%. All ten that measure over 300 µΩ cm came out at 0.4 to 0.7 of that. Only one of the 93 held nitrogen, and none was a boride or phosphide of an early transition metal.", "cautions": ["Some of these results are doubtful; see the notes after them."], "at_300_k_microohm_cm": 196.0, "at_other_broadenings_microohm_cm": {"0.05 eV": 218.0, "0.2 eV": 188.0, "0.4 eV": 179.0}, "notes_on_the_results": {"cautions": ["In this cell, the program found no broadening at which the conductivity is level at 300 K.", "Among the checked alloys that were calculated at 100 to 200 µΩ cm, one constant did as well as this method (22%), so a small difference from another such alloy may not be real."]}}, "density_of_states": {"method": "Our sums over the same levels, in r²SCAN without spin, by our plane-wave PAW DFT code, each broadened by exp(−x²/s²) with s = 0.15 eV, and counting both spins.", "known_error": "It wasn't checked against measurements. A measured Sommerfeld coefficient is larger than the bare one, by the electrons' coupling to vibrations and spins.", "at_the_fermi_level_per_ev_and_atom": 0.41}, "run_times": ["r²SCAN ground state and Kubo–Greenwood sums in our DFT code (100 atoms): 156 s on 16 vCPUs (AMD EPYC)."]}